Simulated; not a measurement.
{"formula": "C8H12BGaIN4S2", "space_group": "C2/m", "property": "spin–orbit splittings at the band edges", "method": {"name": "r²SCAN with spin–orbit coupling", "program": "dft", "known_error": "In our tests on 11 semiconductors with no atom heavier than tellurium, r²SCAN's split-off energies were typically 5% under the measured ones (in Carrier and Wei, arXiv:cond-mat/0403409), while its gaps are usually too narrow, and its spin splittings have had only one test against measurement (Sakano et al., arXiv:1205.3005)."}, "notes": ["The bands, and so the gap, were made self-consistent with spin–orbit coupling, with no atom moved.", "The crystal has an inversion, which with time reversal keeps every level twofold, so no band's spins are split.", "Coordinates of k are in the reciprocal axes of the conventional cell.", "The remaining notes are on the crystal's structure and ground state.", "In a crystal of molecules, the gap in r²SCAN+rVV10 was typically 35 to 45% narrower than by G₀W₀ in our tests."], "structure": {"cell": {"a": 12.106, "b": 11.786, "c": 11.048, "beta": 121.26}, "sites": [["Ga", "4i", 0.115, 0, 0.0488], ["B", "4i", 0.278, 0, 0.4619], ["C", "8j", 0.0148, 0.3372, 0.1671], ["C", "8j", 0.0543, 0.2418, 0.388], ["C", "8j", 0.1248, 0.1511, 0.4658], ["C", "8j", 0.1579, 0.1701, 0.2887], ["N", "8j", 0.0757, 0.2526, 0.2785], ["N", "8j", 0.1891, 0.1071, 0.404], ["H", "4i", 0.3263, 0, 0.5892], ["H", "4i", 0.3549, 0, 0.424], ["H", "8j", -0.0093, 0.2997, 0.3979], ["H", "8j", -0.032, 0.3988, 0.1991], ["H", "8j", 0.0876, 0.379, 0.1528], ["H", "8j", 0.0574, 0.2969, 0.9316], ["H", "8j", 0.1354, 0.1147, 0.5608], ["S", "8j", 0.2191, 0.1613, 0.1783], ["I", "4i", 0.1888, 0, 0.8652]], "relaxed_in": "r²SCAN+rVV10", "starting_structure": "a measured one from the Crystallography Open Database"}, "values": {"r²SCAN_gap_without_the_coupling_eV": 2.76, "r²SCAN_gap_with_the_coupling_eV": 2.74, "valence_top_at": "zone-boundary point k = (0.5, 0.5, −0.5)", "conduction_bottom_at": "zone-boundary point k = (0, 1, 0)", "valence_spin_splitting_meV": 0, "valence_spin_splitting_coefficient_α_eV_Å": 0, "conduction_spin_splitting_meV": 0, "conduction_spin_splitting_coefficient_α_eV_Å": 0}, "ground_state": {"method": "r²SCAN+rVV10", "program": "dft", "energy_above_hull_meV_per_atom": 263, "magnetic_order": "none"}, "notes_on_the_results": {"notes": ["Without the coupling, neither edge is a threefold level that lies clear of the other bands, so no split-off energy is given."]}, "run_times": {"this_property": ["r²SCAN single point, 2 runs (58 atoms): 12 s (18 k-points) and 20 s (60 k-points) on 16 vCPUs (Intel Xeon).", "r²SCAN single point with band energies, 2 runs (58 atoms, 18 k-points): 30 s (bands at 59 k-points) and 35 s (bands at 43 k-points) on 16 vCPUs (Intel Xeon).", "r²SCAN+SOC single point with band energies (58 atoms, 18 k-points, with a search for the band edges over many further k-points): 72 s on 16 vCPUs (Intel Xeon).", "Together these used 45 vCPU-minutes."]}}